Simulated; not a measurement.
{"formula": "LaZnInSe3", "space_group": "Pnma", "property": "spin–orbit splittings at the band edges", "method": {"name": "r²SCAN with spin–orbit coupling", "program": "dft", "known_error": "In our tests on 11 semiconductors with no atom heavier than tellurium, r²SCAN's split-off energies were typically 5% under the measured ones (in Carrier and Wei, arXiv:cond-mat/0403409), while its gaps are usually too narrow, and its spin splittings have had only one test against measurement (Sakano et al., arXiv:1205.3005)."}, "notes": ["The bands, and so the gap, were made self-consistent with spin–orbit coupling, with no atom moved.", "The crystal has an inversion, which with time reversal keeps every level twofold, so no band's spins are split.", "Coordinates of k are in the reciprocal axes of the conventional cell.", "The remaining notes are on the crystal's structure and ground state.", "The gap in r²SCAN+rVV10 is typically 20 to 30% too narrow, by our tests."], "values": {"r²SCAN_gap_without_the_coupling_eV": 1.32, "r²SCAN_gap_with_the_coupling_eV": 1.3, "valence_top_at": "Γ", "conduction_bottom_at": "near k = (0, 0, 0.42)", "valence_spin_splitting_meV": 0, "valence_spin_splitting_coefficient_α_eV_Å": 0, "conduction_spin_splitting_meV": 0, "conduction_spin_splitting_coefficient_α_eV_Å": 0}, "structure": {"cell": {"a": 11.808, "b": 4.336, "c": 12.389}, "sites": [["La", "4c", 0.0182, 0.25, 0.1771], ["Zn", "4c", 0.2512, 0.25, 0.8007], ["In", "4c", 0.1655, 0.25, 0.5085], ["Se", "4c", 0.1079, 0.25, 0.9414], ["Se", "4c", 0.2814, 0.25, 0.1993], ["Se", "4c", 0.4516, 0.25, 0.8478]], "relaxed_in": "r²SCAN+rVV10", "starting_structure": "a calculated one from the Open Quantum Materials Database"}, "ground_state": {"method": "r²SCAN+rVV10", "program": "dft", "energy_above_hull_meV_per_atom": 84, "magnetic_order": "none"}, "notes_on_the_results": {"notes": ["Without the coupling, neither edge is a threefold level that lies clear of the other bands, so no split-off energy is given."]}, "run_times": {"this_property": ["r²SCAN single point (24 atoms, 20 k-points): 35 s on 4 vCPUs (Intel Xeon).", "r²SCAN single point (24 atoms, 84 k-points): 23 s on 16 vCPUs (Intel Xeon).", "r²SCAN single point with band energies, 2 runs (24 atoms, 20 k-points): 22 s (bands at 16 k-points) and 1.7 min (bands at 55 k-points) on 16 vCPUs (Intel Xeon).", "r²SCAN single point with band energies (24 atoms, 20 k-points, bands at 8 k-points): 48 s on 4 vCPUs (Intel Xeon).", "r²SCAN+SOC single point with band energies (24 atoms, 20 k-points, with a search for the band edges over many further k-points): 63 s on 16 vCPUs (Intel Xeon).", "Together these used 61 vCPU-minutes."]}}